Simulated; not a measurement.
{"formula": "ZrCl4", "space_group": "P2/c", "property": "surface energy and band edges", "of": {"face": "(1 0 0)", "termination": "Cl, with Cl at 0.16 Å and Zr at 1.53 Å beneath it as cut"}, "method": {"name": "r²SCAN+rVV10 on a slab, with HSE06 for the band edges that are marked so", "program": "dft", "known_error": "In our tests on ten faces, ionisation energies were on average 0.4 eV off in HSE06 and 0.8 in r²SCAN, and up to 1.1 and 1.7 too low (MgO), and seven faces' affinities 0.3 and 0.4 eV off on average, and up to 0.9 and 1.2; the surface energy is untested."}, "notes": ["Layers, chains or molecules can stay where the learned potential left them, with forces under the limit, so the outer atoms' moves are unsure.", "The cut breaks no bond between nearest neighbours.", "The slab is bare and stoichiometric. A learned potential (PET-OMat) chose its cut and starting positions, from which r²SCAN+rVV10 relaxed it, with its middle held. A reconstruction may have been missed.", "The remaining notes are on the crystal's structure and ground state.", "The gap of a halide in r²SCAN+rVV10 is typically 25 to 35% too narrow, by our tests."], "structure": {"cell": {"a": 6.307, "b": 7.341, "c": 6.214, "beta": 109.05}, "sites": [["Zr", "2e", 0, 0.1672, 0.25], ["Cl", "4g", 0.2306, 0.1093, 0.9973], ["Cl", "4g", 0.2572, 0.3684, 0.4852]], "relaxed_in": "r²SCAN+rVV10", "starting_structure": "a measured one from the Crystallography Open Database", "slab": {"atoms": 40, "thickness_A": 23.8, "surface_cell": {"a": 6.21, "b": 7.34, "gamma": 90.0}}}, "values": {"surface_energy_J_per_m2": 0.095, "ionisation_energy_eV": 8.25, "electron_affinity_eV": 4.33, "ionisation_energy_hse06_eV": 8.81, "electron_affinity_hse06_eV": 4.03, "gap_at_face_eV": 3.92, "tensile_surface_stress_averaged_over_directions_N_per_m": 0.0, "outer_atoms_move_out_from_slab_middle_A": {"Cl": 0.03}}, "ground_state": {"method": "r²SCAN+rVV10", "program": "dft", "energy_above_hull_meV_per_atom": 0, "magnetic_order": "none"}, "run_times": {"this_property": ["The learned potential PET-OMat, first guess at the structure, which DFT may not use (10 atoms): 11 s on 4 vCPUs (AMD EPYC).", "The learned potential PET-OMat, screening and relaxations of candidate slabs, 3 runs (at most 128 atoms): from 29 s (1 face) to 4.0 min (14 faces) on 16 vCPUs, summing to 5.8 min.", "r²SCAN+rVV10 relaxation in a fixed cell, 6 runs (cell with vacuum): from 5 s (20 atoms, 9 k-points, 5 steps) to 21 s (30 atoms, 6 k-points, 4 steps) on 16 vCPUs, summing to 94 s.", "r²SCAN+rVV10 single point, 7 runs (cell with vacuum): from 7 s (30 atoms, 12 k-points) to 23 s (50 atoms, 12 k-points) on 16 vCPUs, summing to 97 s.", "r²SCAN+rVV10 single point, 5 runs: from 9 s (10 atoms, 60 k-points) to 36 s (30 atoms, 4 k-points, cell with vacuum) on 4 vCPUs (Intel Xeon), summing to 90 s.", "r²SCAN+rVV10 single point with band energies, 3 runs (cell with vacuum): from 34 s (40 atoms, 12 k-points, bands at 16 k-points) to 43 s (50 atoms, 12 k-points, bands at 17 k-points) on 16 vCPUs (Intel Xeon), summing to 2.0 min.", "r²SCAN+rVV10 single point with band energies, 2 runs (10 atoms, bands at 1 k-point): 12 s (3×3×3 k-mesh) and 14 s (36 k-points) on 4 vCPUs (Intel Xeon).", "HSE06 single point with band energies (10 atoms, 3×3×3 k-mesh, bands at 5 k-points): 21 s on 16 vCPUs (Intel Xeon).", "HSE06 single point, 3 runs (4 k-points, cell with vacuum): from 15 s (20 atoms) to 39 s (30 atoms) on 16 vCPUs (Intel Xeon), summing to 85 s.", "Together these used 3.5 vCPU-hours.", "These runs were for 3 cuts of its faces together."]}}